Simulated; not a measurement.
{"formula": "Bi3SbSe6", "space_group": "P2_1/m", "property": "Seebeck coefficient against doping and temperature", "of": {"carriers": "electrons"}, "method": {"name": "Boltzmann equation at a constant relaxation time, on r²SCAN's bands with spin–orbit coupling and without rVV10", "program": "The DFT code and BoltzTraP2 26.3.1", "known_error": "In our tests on 18 doped crystals with gaps under 1 eV in r²SCAN, it missed 76 measured coefficients by 24 μV/K in the median, and nine in ten by under 100. Our checks add no k-points between the lines that a note describes, so a value can occasionally be off by several times what they show, above all where many bands cross near an edge, as in a supercell."}, "notes": ["The undoped values hang on the gap, and the coefficient above all on the assumption that electrons and holes have the same relaxation time. At 300 K they hold only for a perfect crystal, since a real one's defects can outnumber so few carriers.", "Each mass is that of one parabolic band with as many electrons and the same conductivity or Seebeck coefficient. Those are of the electrons alone, and count the undoped crystal's own among them.", "The values without an axis are for grains of all orientations side by side. In so low a symmetry the axes are the conductivity's principal ones, which are found anew at each doping and temperature.", "While one sign of carrier conducts, the coefficient depends on how the relaxation time changes with energy, and not on its length. The second set of values has scattering in proportion to the density of states, which in doped crystals missed measurements by more, nearly always falling short, and sometimes had the wrong sign.", "The highest power factor is sought among the dopings of 10¹⁷ to 10²¹ per cm³ that give the coefficient the carriers' own sign, and leave the Fermi level within 0.5 eV of the gap.", "Doping only moves the Fermi level in the static crystal's bands, which is crude at 10²¹ per cm³. Phonon drag and polarons are left out, and whether the crystal can be so doped or so heated isn't calculated.", "The remaining notes are on the crystal's structure and ground state.", "The ground state's band edges weren't searched for again with spin–orbit coupling, so its gap with that may be too wide. The ground state's two gaps alone don't show whether spin–orbit coupling has inverted the bands.", "Without spin–orbit coupling, the gap in r²SCAN+rVV10 of a compound of Pb, Bi or Po can be far wider than the real one, as it is in PbTe and Bi₂Te₃.", "With spin–orbit coupling a gap in r²SCAN+rVV10 is usually too narrow, unless the bands are inverted, so it needn't be nearer the real one than the gap without."], "caution": "Some of these results are doubtful; see the notes after them.", "values": {"net_doping_per_cm3": [1e+18, 1e+19, 1e+20, 1e+21], "seebeck_coefficient_microvolt_per_K": {"300 K": [-441, -252, -102, -33], "600 K": [-518, -343, -158, -48], "900 K": [-274, -349, -201, -65]}, "seebeck_coefficient_with_scattering_by_density_of_states_microvolt_per_K": {"300 K": [-359, -169, -43, -2], "600 K": [-461, -273, -104, 1], "900 K": [-363, -316, -147, -7]}, "seebeck_coefficient_by_axis_microvolt_per_K": {"best conducting": {"300 K": [-448, -259, -111, -25], "600 K": [-530, -352, -166, -37], "900 K": [-300, -359, -204, -54]}, "second": {"300 K": [-428, -237, -81, -31], "600 K": [-494, -321, -137, -43], "900 K": [-233, -326, -185, -61]}, "third": {"300 K": [-433, -245, -97, -83], "600 K": [-496, -339, -151, -120], "900 K": [-187, -336, -217, -129]}}, "conductivity_over_relaxation_time_1e18_per_ohm_m_s": {"300 K": [0.076, 0.72, 5.4, 20], "600 K": [0.054, 0.5, 4.3, 20], "900 K": [0.21, 0.45, 3.5, 19]}, "conductivity_over_relaxation_time_by_axis_1e18_per_ohm_m_s": {"best conducting": {"300 K": [0.14, 1.3, 11, 41], "600 K": [0.11, 1.0, 8.8, 40], "900 K": [0.42, 0.92, 7.3, 38]}, "second": {"300 K": [0.068, 0.64, 4.2, 14], "600 K": [0.042, 0.38, 3.0, 12], "900 K": [0.15, 0.31, 2.3, 11]}, "third": {"300 K": [0.019, 0.18, 1.3, 6.3], "600 K": [0.013, 0.12, 0.99, 6.7], "900 K": [0.057, 0.11, 0.84, 6.8]}}, "undoped_seebeck_coefficient_microvolt_per_K": {"300 K": -617, "600 K": -353, "900 K": -241}, "undoped_seebeck_coefficient_with_scattering_by_density_of_states_microvolt_per_K": {"300 K": -1024, "600 K": -530, "900 K": -363}, "undoped_seebeck_coefficient_by_axis_microvolt_per_K": {"best conducting": {"300 K": -694, "600 K": -401, "900 K": -271}, "second": {"300 K": -574, "600 K": -294, "900 K": -197}, "third": {"300 K": -314, "600 K": -194, "900 K": -142}}, "undoped_conductivity_over_relaxation_time_1e18_per_ohm_m_s": {"300 K": 9.9e-06, "600 K": 0.015, "900 K": 0.19}, "undoped_conductivity_over_relaxation_time_by_axis_1e18_per_ohm_m_s": {"best conducting": {"300 K": 1.8e-05, "600 K": 0.028, "900 K": 0.38}, "second": {"300 K": 8.9e-06, "600 K": 0.012, "900 K": 0.14}, "third": {"300 K": 3.2e-06, "600 K": 0.0043, "900 K": 0.054}}, "undoped_carriers_of_each_sign_per_cm3": {"300 K": 99000000000000.0, "600 K": 2.3e+17, "900 K": 3.9e+18}, "fermi_level_above_the_conduction_band_bottom_eV": {"300 K": [-0.07, 0.0, 0.09, 0.35], "600 K": [-0.2, -0.08, 0.05, 0.34], "900 K": [-0.25, -0.18, 0.01, 0.32]}, "conductivity_mass_in_electron_masses": {"300 K": [0.37, 0.39, 0.52, 1.4], "600 K": [0.55, 0.56, 0.66, 1.4], "900 K": [0.73, 0.73, 0.81, 1.5]}, "seebeck_mass_in_electron_masses": {"300 K": [0.66, 0.69, 0.79, 1.1], "600 K": [0.72, 0.72, 0.71, 0.8], "900 K": [0.71, 0.71, 0.7, 0.73]}, "highest_power_factor_over_relaxation_time_1e10_W_per_m_K2_s": {"300 K": 6.2, "600 K": 11, "900 K": 14}, "doping_at_that_power_factor_per_cm3": {"300 K": 5e+19, "600 K": 8e+19, "900 K": 1e+20}, "seebeck_coefficient_at_that_power_factor_microvolt_per_K": {"300 K": -142, "600 K": -176, "900 K": -180}, "gap_of_these_bands_eV": 0.66}, "structure": {"cell": {"a": 12.197, "b": 4.093, "c": 12.313, "beta": 107.94}, "sites": [["Bi", "2e", 0.0451, 0.25, 0.3364], ["Bi", "2e", 0.4246, 0.25, 0.8526], ["Bi", "2e", 0.6528, 0.25, 0.5692], ["Sb", "2e", 0.8157, 0.25, 0.0231], ["Se", "2e", 0.0349, 0.25, 0.8861], ["Se", "2e", 0.2344, 0.25, 0.2616], ["Se", "2e", 0.3906, 0.25, 0.0688], ["Se", "2e", 0.431, 0.25, 0.608], ["Se", "2e", 0.752, 0.25, 0.2088], ["Se", "2e", 0.8702, 0.25, 0.5069]], "relaxed_in": "r²SCAN+rVV10", "starting_structure": "a calculated one from the Alexandria database"}, "ground_state": {"method": "r²SCAN+rVV10", "program": "dft", "energy_above_hull_meV_per_atom": 24, "magnetic_order": "none"}, "notes_on_the_results": {"notes": ["The undoped crystal's own electrons and holes change the coefficient by 10 μV/K or more up to 10¹⁸ per cm³ at 600 K and up to 10¹⁹ at 900 K, and the second set's often at heavier doping and lower temperature too. Those values hang on the gap, and on giving electrons and holes the same relaxation time. r²SCAN usually makes a gap too narrow. HSE06 gives these bands a gap of 0.86 eV.", "The bands have a gap of 0.66 eV, against a gap of 0.92 eV without spin–orbit coupling.", "Within 0.3 eV of their bottom, the conduction bands have minima at a point near k = (0.22, 0, −0.06) (2 valleys) and at Γ (one valley, 0.27 eV higher). Here k is in the reciprocal axes of the conventional cell. Valleys with a barrier of under 15 meV between them count as one. Where two bands cross, the interpolation can make the crossing look like a valley.", "The sums count the calculated bands' states within 1.2 eV of the band edges, with BoltzTraP2's limit on the Fermi function's argument (fd._FD_XMAX) set to 60. For the second set, our script finds the mean squared velocity at each energy in bins of 0.005 meV, on up to eight randomly shifted k-meshes.", "BoltzTraP2 interpolated the bands from 645 k-points that symmetry leaves distinct, and misses further points near the edges by about 2 meV. The crystal's lattice planes lie up to 11.7 Å apart, so each k-point near a band edge was put on a line of 12 across the zone, at right angles to those planes. As a check, the sums were repeated with lines of half as many, and with a Fourier series that is smoother from one line to the next, each time with other random shifts. That changes the given tables of Seebeck coefficients and conductivities by 2% or less, with a coefficient's size taken as at least 86 μV/K and at most 500."]}, "run_times": {"this_property": ["r²SCAN single point (20 atoms, 18 k-points): 15 s on 4 vCPUs (AMD EPYC 9R14).", "r²SCAN single point (20 atoms, 81 k-points): 10 s on 16 vCPUs (AMD EPYC).", "r²SCAN single point with band energies, 3 runs (20 atoms, 18 k-points): from 15 s (bands at 51 k-points) to 32 s (bands at 48 k-points) on 16 vCPUs (AMD EPYC), summing to 68 s.", "r²SCAN single point with band energies (20 atoms, 18 k-points, bands at 15 k-points): 40 s on 4 vCPUs (Intel Xeon Platinum 8488C).", "r²SCAN+SOC single point with band energies, 3 runs (20 atoms, 18 k-points): from 72 s (bands at 95 k-points) to 99 s (bands at 121 k-points) on 16 vCPUs, summing to 4.1 min.", "r²SCAN+SOC single point with band energies (20 atoms, 18 k-points, bands at 24 k-points): 4.6 min on 4 vCPUs (Intel Xeon Platinum 8124M).", "r²SCAN+SOC single point with band energies, 4 runs (20 atoms, 18 k-points): from 2.7 min to 7.5 min (both of those: bands at 104 k-points) on 16 vCPUs (Intel Xeon), summing to 20 min.", "BoltzTraP2, band interpolation and Boltzmann transport, 3 runs (20 atoms, 18 bands): from 13 s to 28 s (both of those: 645 irreducible k-points) on 4 vCPUs (AMD EPYC), summing to 65 s.", "BoltzTraP2, band interpolation and search for valleys (20 atoms, 18 bands, 237 irreducible k-points): 9 s on 4 vCPUs (AMD EPYC).", "Together these used 7.3 vCPU-hours."]}}